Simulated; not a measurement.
{"formula": "CsErGeSe3", "space_group": "P2_1/m", "property": "effective masses", "method": {"name": "r²SCAN+rVV10 without spin–orbit coupling or phonons, as the bare bands' conductivity masses, averaged over each edge's carriers at 300 K", "program": "Our DFT code and BoltzTraP2 26.3.1", "known_error": "We have no test with 4f electrons in the core, and in our tests against HSE06 with spin–orbit coupling, r²SCAN's mean masses were 8% off for the electrons of 12 semiconductors and 13% off for the holes of nine, which were mostly too light."}, "notes": ["A carrier's mass is the harmonic mean over directions.", "The distance to the next band is the least at one k-point, among the states within 0.1 eV of the edge.", "Real 4f levels, which are left out, can lie within the gap, and then take the place of a band edge.", "Coordinates of k are in the reciprocal axes of the conventional cell.", "The remaining notes are on the crystal's structure and ground state.", "Er is calculated as trivalent, with its 4f electrons held in the core, so their moment and levels are left out. Its PAW file is pslibrary's, regenerated with an added f projector that was set by agreement with VASP.", "The gap in r²SCAN+rVV10 is typically 20 to 30% too narrow, by our tests."], "structure": {"cell": {"a": 9.054, "b": 4.009, "c": 11.356, "beta": 112.92}, "sites": [["Cs", "2e", 0.2299, 0.25, 0.2759], ["Er", "2e", 0.6303, 0.25, 0.156], ["Ge", "2e", 0.1262, 0.25, 0.5578], ["Se", "2e", 0.1266, 0.25, 0.773], ["Se", "2e", 0.6029, 0.25, 0.9027], ["Se", "2e", 0.6753, 0.25, 0.4196]], "relaxed_in": "r²SCAN+rVV10", "starting_structure": "a calculated one from the Alexandria database"}, "values": {"electron_mass_mₑ": 0.44, "electron_masses_by_direction_mₑ": {"along b": 0.16, "at 4° from a": 2.2, "at 4° from the normal to the ab plane": 21}, "electron_density_of_states_mass_mₑ": 1.5, "effective_density_of_conduction_states_at_300_K_per_cm3": 4.5e+19, "conduction_bottom_at": "Γ", "distance_to_the_next_conduction_band_eV": 0.87, "hole_mass_mₑ": 0.91, "hole_masses_by_direction_mₑ": {"along b": 0.44, "along [101]": 0.99, "at 13° from [10−1]": 22}, "hole_density_of_states_mass_mₑ": 2.4, "effective_density_of_valence_states_at_300_K_per_cm3": 9.5e+19, "valence_top_at": "near k = (0.04, 0.09, −0.04)", "distance_to_the_next_valence_band_eV": 0.39}, "ground_state": {"method": "r²SCAN+rVV10", "program": "our DFT code", "energy_above_hull_meV_per_atom": 18, "magnetic_order_without_4f_moments": "none"}, "run_times": {"this_property": ["Our DFT code, r²SCAN+rVV10 single point with band energies, 6 runs (12 atoms, 30 k-points): from 9 s (bands at 46 k-points) to 49 s (bands at 260 k-points) on 16 vCPUs (Intel Xeon), summing to 3.1 min.", "Our DFT code, r²SCAN+rVV10 single point with band energies (12 atoms, 30 k-points, bands at 1 k-point): 26 s on 4 vCPUs (Intel Xeon).", "BoltzTraP2, band interpolation and Boltzmann transport (12 atoms, 4 bands, 694 irreducible k-points): 22 s on 4 vCPUs (Intel Xeon).", "Together these used 54 vCPU-minutes."]}}